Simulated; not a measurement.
{"formula": "Bi4Se3S3", "space_group": "Pmc2_1", "property": "band gap's change with temperature", "method": {"name": "the non-adiabatic theory of Allen, Heine and Cardona, with r²SCAN's electrons and harmonic phonons from displaced atoms in a supercell", "program": "VASP 6.6.1, with our DFT code for the Born charges, the electronic permittivity and the expansion's effect on the gap; UPET 0.3.1 for the learned potentials; phonopy 4.13.0 to test the phonons; and our own scripts for the force constants, the longest polar waves, Fröhlich's estimate and the expansion", "known_error": "In our tests on tetrahedral group IV, III–V and II–VI semiconductors, 12 slopes near 300 K were typically 12% off measurement, mostly too gentle, and 15 zero-point shifts 40% off (most against the values in Miglio et al., arXiv:2011.12765), mostly too large in size, but other crystals may err far more: in LiH the method missed nearly all of the gap's measured fall from 0 to 300 K."}, "notes": ["The thermal expansion is by the quasi-harmonic approximation to first order, in the learned potential PET-OMAD, on a structure that the potential relaxed and DFT didn't. Its strains are put on the cell that is given, and DFT gives their effect on the gap.", "That expansion may be far off, as the learned potential that gives it has no dispersion, which layers, chains and molecules need.", "The phonons were calculated in one supercell, of 60 atoms and with one wave vector for its electrons, and interpolated to a mesh of 18×8×8, with a correction for longer polar waves.", "A broadening of the levels by 20 meV leaves the polar phonons' part of the slope unsure by about 20%, and usually too steep.", "The interpolation has the atoms' dipoles but not their quadrupoles, which overstates the piezoelectric coupling to sound, and can steepen the gap's fall by a few hundredths of a meV/K.", "With Bi, spin–orbit coupling can change an edge and its shift.", "Each shift, and each change of the cell, is from the static crystal, whose atoms are at rest. A band edge's shift is positive upward in energy. The edges' wave vectors are the ground state's, and a real or warm crystal may order its valleys otherwise. Excitons, spin–orbit coupling and the phonons' anharmonicity are left out.", "The vibrations are calculated without rVV10, in the cell that was relaxed with it.", "In our tests on layered HfS₂ and MoSe₂, the gap's fall from 0 to 300 K at a fixed lattice was a fifth and a half of the measured one (PMC9502516 and PMC8978178), and the expansion made both misses larger.", "Fröhlich's binding, αħω, is what the field of the polar phonons alone would give a carrier at its band edge, and is only for comparison. Its mass is the square of the mean of √m over directions and over the edge's bands, a polar phonon's energy from the edge.", "A band edge's k is in the reciprocal vectors of the cell that is given.", "The remaining notes are on the crystal's structure and ground state.", "Without spin–orbit coupling, the gap in r²SCAN+rVV10 of a compound of Pb, Bi or Po can be far wider than the real one, as it is in PbTe and Bi₂Te₃.", "With spin–orbit coupling a gap in r²SCAN+rVV10 is usually too narrow, so it needn't be nearer the real one than the gap without."], "caution": "Some of these results are doubtful; see the notes after them.", "values": {"slope_at_300_K_meV_per_K": null, "zero_point_shift_meV": null, "shift_at_300_K_meV": null}, "structure": {"cell": {"a": 4.062, "b": 11.312, "c": 11.572}, "sites": [["Bi", "2a", 0, 0.0877, 0], ["Bi", "2a", 0, 0.2911, 0.3265], ["Bi", "2b", 0.5, 0.2114, 0.6505], ["Bi", "2b", 0.5, 0.4215, 0.9702], ["Se", "2a", 0, 0.0469, 0.7099], ["Se", "2a", 0, 0.3846, 0.5433], ["Se", "2b", 0.5, 0.1177, 0.4337], ["S", "2a", 0, 0.3075, 0.8651], ["S", "2b", 0.5, 0.1991, 0.1063], ["S", "2b", 0.5, 0.4456, 0.2738]], "relaxed_in": "r²SCAN+rVV10", "starting_structure": "a calculated one from the Materials Project"}, "ground_state": {"method": "r²SCAN+rVV10", "program": "our DFT code", "energy_above_hull_meV_per_atom": 11, "band_gap_eV": 1.38, "band_gap_with_spin_orbit_eV": 0.87, "magnetic_order": "none"}, "notes_on_the_results": {"notes": ["No value is given.", "In r²SCAN a phonon branch is imaginary or nearly so between the wave vectors that were calculated.", "Either the crystal is close to a distortion or the interpolation fails, and harmonic averages can't be trusted.", "The run's numbers follow all the same, and may be far off.", "At a fixed lattice, zero-point motion moves the valence edge (at a point near k = (0, 0.22, 0)) by +38 meV and the conduction edge (at a point near k = (0, 0.18, 0)) by −35, and so the gap by −74.", "At 300 K these are +92, −90 and −182 meV.", "For comparison, the long-range field of polar phonons alone would bind a hole by 28 meV (α = 1.3, with ⟨√m⟩² = 0.78 electron masses), and an electron by 25 meV (α = 1.1, with ⟨√m⟩² = 0.6 electron masses).", "That is Fröhlich's αħω, with ε∞ = 13.6, ε₀ = 70.2 and a mean polar phonon of 22 meV.", "The phonons' mean energy is 16 meV.", "The atoms' root mean square displacements along one axis at 0 and 300 K are, in pm: S 5.6 and 12.9; Se 4.5 and 12.6; Bi 4.0 and 14.3.", "The expansion changes the volume by +0.24% at 0 K and +1.32% at 300 K, by which temperature it has changed a by +0.56%, b by +0.23% and c by +0.52%.", "That would move the gap by +1 meV at 0 K and +11 meV at 300 K, with a slope of +0.024 meV/K.", "At a fixed lattice, the gap changes by −0.474 meV/K near 300 K.", "With that expansion, which is itself unsure, the gap's shifts at 0 and 300 K would be −72 and −172 meV, with a slope of −0.450 meV/K.", "None of these shifts is settled.", "Halving that mesh moves the shifts at 0 and 300 K by 15 and 4 meV, and the slope by 0.05 meV/K.", "The conduction edge's shift was taken 0.04 Å⁻¹ from it, at the nearest point that the sums' meshes hold, which makes it less sure.", "Some phonons come out imaginary or next to zero from the interpolation, and the imaginary ones are left out.", "A second run, in a wider supercell, could outlast the 20 hours that a run is given here.", "In VASP's runs for the vibrations, the gap between the wave vectors of the ground state's edges is 1.42 eV before any shift.", "The modes that slide and bend the layers are therefore rough, and so is the slope, which they feed."]}, "run_times": {"this_property": ["Our DFT code, r²SCAN single point (20 atoms, 40 k-points): 28 s on 4 vCPUs (AMD EPYC).", "Our DFT code, r²SCAN DFPT permittivity and Born charges with their ground state (20 atoms, 40 k-points, further k-points of its own for the field's response): 3.5 min on 16 vCPUs (AMD EPYC).", "The learned potential PET-OMAD, relaxation, and quasi-harmonic phonons in supercells (20-atom unit cell): 3.8 min on 4 vCPUs (AMD EPYC).", "Our DFT code, r²SCAN+rVV10 single point, 4 runs (20 atoms, 84 k-points): 16 to 24 s each on 16 vCPUs (AMD EPYC), summing to 74 s.", "Our DFT code, r²SCAN+rVV10 single point with band energies, 4 runs (20 atoms, 20 k-points): from 9 s (bands at 17 k-points) to 17 s (bands at 27 k-points) on 16 vCPUs (AMD EPYC), summing to 53 s.", "Our DFT code, r²SCAN+rVV10 single point with band energies, 5 runs (20 atoms, 20 k-points): from 14 s (bands at 1 k-point) to 37 s (bands at 10 k-points) on 4 vCPUs, summing to 2.0 min."]}}